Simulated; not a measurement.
{"property": "core-level binding energies and their shifts (XPS)", "surface": "fluorinated bixbyite In₂O₃(111), with 3.4 bridging F per nm²", "species": "HCOOH (formic acid), after a reaction on the surface. It is split into CHO2 (bonded to the surface's In) and H (bonded to the surface's O). Within the adsorbate 1 O–H bond opened.", "structure_from": "r²SCAN+rVV10 in our DFT code relaxed it, after a search with a learned potential. That search was for the whole adsorbate and met this product on the way, so other products may lie lower, and the barrier to it wasn't calculated. In that functional it lies at -1.96 eV from the clean slab and the free adsorbate.", "series": ["Core levels of the products of the adsorption of HCOOH on fluorinated crystalline oxides, changing the oxide", "Core levels of the products of the adsorption of HCOOH on bixbyite In₂O₃(111), changing how the surface is ended"], "slab": "The slab was cut from the bulk crystal, with 3 trilayers, of which the lowest is held. Some of the top layer's O were each exchanged for two F, at places that were sought with the learned potential PET-MAD and ranked in r²SCAN+rVV10. Its back has the same ending, which is held too. Here its cell has 12 F, 68 O, 48 In, C and 2 H in all, on 1.78 nm², which makes 0.56 of the added species per nm².", "definition": "A binding energy is the energy that takes one electron out of that atom's core shell, with the other electrons relaxed and the nuclei held, as in the main line of an X-ray photoelectron spectrum (XPS). It counts from the clean face's vacuum level, with the substrate's own lines held where they are on the clean face, as spectra are aligned in practice. A measured spectrum counts from the sample's Fermi level, and so lies several eV lower, so it's the distances between the lines here, the substrate's included, that compare with one. A shift is this line less the other, so that a positive one is a higher binding energy. Its initial-state part is the change in the depth of the shell's Kohn–Sham level without a hole, and its final-state part is the rest, which is negative where the hole is better screened. Satellites, multiplets and vibrations are left out.", "method": "Plane-wave PAW DFT in VASP 6.6.1, in r²SCAN, HSE06 and PBEsol, all on that one structure, with a cutoff of 450 eV, real-space projectors, Gaussian smearing of 0.05 eV, the Γ point, and the Coulomb kernel cut off across the vacuum. The PAW files are F, O, In_d, C and H. Each energy is the difference of two self-consistent total energies, with and without the hole (ΔSCF). The hole is spherical and has no spin, and the rest of the core is frozen. The runs have no spin. The electron leaves the slab. Our own classical correction turns the thin slab, with a hole in every cell, into a thick solid with one hole. It treats the hole as a charge in a layered dielectric (after Komsa and Pasquarello, Phys. Rev. Lett. 110, 095505, 2013), whose permittivity is the slab's own answer to a field in r²SCAN. With a hole the bands' fillings are held, with few or no empty bands, so VASP's warnings of too few bands and of their order are expected. The energy is minimised until a step gains under 3 meV, or for at most 16 steps (twice, if those still gain over 30), in PBEsol from the ground state's orbitals, and then in each other functional from the last one's. That aims at the state which grows out of the ground state, though where the hole pulls an empty level down, electrons can drift into it. Charges are Bader's, from critic2, and count the hole's own. They're only a rough guide to a shift, since a hole makes its atom's basin swell, and the border between two atoms of one element moves easily. So a species' gain of Bader electrons overstates what the hole draws from the slab, most of all where its atom is bonded to the surface. A bond here is a distance within about 0.4 Å of the sum of two covalent radii.", "scale": "The calculation gives only differences, so each functional is made to match one measured line of each element, which no shift depends on: O 1s at 539.9 eV in H2O gas (as given by Ozaki et al., 2016); C 1s at 290.84 eV in CH4 gas (as given by Wang and Chong, 2025); In 3d5/2 at 443.9 eV from the Fermi level in indium (as given by the X-Ray Data Booklet), with HSE06 made to match r²SCAN on InMe3 gas instead. ", "known_errors": "Our lab check was on OH, water and small molecules on oxides, half of them on TiO₂. r²SCAN missed 14 measured shifts between two lines of one element in one sample by 0.30 eV on average, or 11% of their mean size (HSE06 by 0.31 eV and PBEsol by 0.29 eV), and by 1.1 at most, and had the right sign in 14 of the 14 of 0.2 eV or more. It missed 4 distances between lines of unlike elements by 0.34 eV on average, or 0.16% (HSE06 by 0.26 eV and PBEsol by 0.53 eV), and by 0.5 at most. That met our own marks. It had no case like this one, with such a species on this sort of substrate, so these values' errors may be larger. The scale of In is set in a metallic crystal, and carries over to other materials less well. On such scales r²SCAN's binding energies of gases were off from measurements by -0.1 to +0.1 eV for Sn, -1.2 to -0.3 eV for Ti, -1.1 to -0.3 eV for Cr, +0.3 to +0.4 eV for Fe and +0.2 to +0.9 eV for Co (at most 0.3%), and no other element was tested. A distance between such a line and another element's has that error too, and shifts between like compounds should be surer. On the molecules by which we chose the PAW files, r²SCAN's shifts differed on average from those of all-electron PySCF, whose whole core relaxes, by 0.03 eV for O (2%; 8 molecules; 0.05 eV in the final-state part alone), 0.05 eV for C (1%; 10 molecules; 0.03 eV in the final-state part alone) and 0.04 eV for In (2%; 3 molecules; 0.08 eV in the final-state part alone). In tests on a few insulators and semiconductors, a line moved by 0.03 eV on average and 0.16 at most with the holes twice as far apart, at the same coverage (21 holes, in PBEsol); by 0.03 eV on average and 0.10 at most with a thicker slab (9 holes, in PBEsol); by 0.01 eV on average and 0.08 at most with a finer k-mesh (15 holes, in PBEsol); by 0.03 eV on average and 0.13 at most with a cutoff of 600 eV and exact projectors (9 holes, in r²SCAN). Between our thin slabs of one compound, the distance of the substrate's own lines from each other varies by up to about 0.4 eV (0.7 in SrTiO₃). No shift of a surface species from a free molecule was checked against measurements, and such a one also has the error of the face's vacuum level. The lines are for this coverage, and include the field of the species in the other cells. In three PBEsol tests outside metals, a quarter of the coverage moved a line by 0.14 to 0.37 eV, or 14 to 27% of the species' change to the vacuum level. A line also depends on its structure: bonds 0.02 Å shorter moved one molecule's Hf 4f by 0.22 eV.", "substrate": {"about": "Its own lines are of a hole on one atom near the clean slab's middle, which is only 4 Å under its outermost atoms, moved by their initial-state shifts to the mean of that element's atoms there.", "binding_energy_eV": {"In 3d5/2": {"r²SCAN": 449.79, "HSE06": 449.83, "PBEsol": 449.72}, "O 1s": {"r²SCAN": 535.39, "HSE06": 535.37, "PBEsol": 535.58}}, "standard_deviation_of_those_atoms'_levels_in_r²SCAN_eV": {"In": 0.29, "O": 0.25}, "electronic_permittivity_in_the_slab's_middle_in_r²SCAN": 4.3, "change_of_the_vacuum_level_from_the_clean_face's_in_r²SCAN_eV": -0.21}, "lines": [{"line": "O 1s", "atom": "O1", "which_is": "O in CHO2, bonded to C, and to In of the surface", "atoms_like_it_with_itself": 2, "bond_lengths_ang": {"C": [1.25], "surface In": [2.21]}, "height_over_the_clean_face's_outermost_heavy_atom_ang": 0.4, "binding_energy_eV": {"r²SCAN": 537.64, "HSE06": 537.6, "PBEsol": 537.67}, "shifts": [{"from": "the substrate's own line", "eV": {"r²SCAN": 2.25, "HSE06": 2.23, "PBEsol": 2.09}, "initial-state_part_in_r²SCAN_eV": 0.77, "final-state_part_in_r²SCAN_eV": 1.48}, {"from": "free HCOOH's O bonded to C", "eV": {"r²SCAN": -1.24, "HSE06": -1.28, "PBEsol": -1.29}, "initial-state_part_in_r²SCAN_eV": 0.81, "final-state_part_in_r²SCAN_eV": -2.05}], "in_r²SCAN": {"bader_charge_without_and_with_the_hole_e": [-1.25, -0.72], "species'_gain_of_bader_electrons_with_the_hole": 0.21, "range_of_the_like_atoms'_initial-state_shifts_from_this_one_eV": [0.0, 0.17], "correction_for_the_hole's_images_already_included_eV": 1.86}}, {"line": "C 1s", "atom": "C2", "which_is": "C in CHO2, bonded to H and 2 O", "atoms_like_it_with_itself": 1, "bond_lengths_ang": {"H": [1.1], "O": [1.25, 1.26]}, "height_over_the_clean_face's_outermost_heavy_atom_ang": 1.0, "doubt": "Its energy was slow to settle, probably as electrons drifted into a level that the hole pulls down. So every functional's value may include some or all of that transfer, and a measured line may be split, or lie higher. ", "binding_energy_eV": {"r²SCAN": 294.29, "HSE06": 294.56, "PBEsol": 294.08}, "shifts": [{"from": "free HCOOH's C bonded to H and 2 O", "eV": {"r²SCAN": -1.44, "HSE06": -1.35, "PBEsol": -1.51}, "initial-state_part_in_r²SCAN_eV": 0.6, "final-state_part_in_r²SCAN_eV": -2.04}], "in_r²SCAN": {"bader_charge_without_and_with_the_hole_e": [1.66, 0.5], "species'_gain_of_bader_electrons_with_the_hole": 0.31, "correction_for_the_hole's_images_already_included_eV": 1.88}}, {"line": "In 3d5/2", "atom": "In3", "which_is": "surface In bonded to 5 O, and to O of the species", "atoms_like_it_with_itself": 2, "bond_lengths_ang": {"O": [2.11, 2.15, 2.24, 2.27, 2.3], "species O": [2.21]}, "height_over_the_clean_face's_outermost_heavy_atom_ang": -1.5, "binding_energy_eV": {"r²SCAN": 450.17, "HSE06": 450.2, "PBEsol": 450.08}, "shifts": [{"from": "the substrate's own line", "eV": {"r²SCAN": 0.38, "HSE06": 0.38, "PBEsol": 0.36}, "initial-state_part_in_r²SCAN_eV": 0.24, "final-state_part_in_r²SCAN_eV": 0.14}], "in_r²SCAN": {"bader_charge_without_and_with_the_hole_e": [1.96, 2.39], "range_of_the_like_atoms'_initial-state_shifts_from_this_one_eV": [0.0, 0.3], "correction_for_the_hole's_images_already_included_eV": 1.65}}, {"line": "O 1s", "atom": "O4", "which_is": "surface O bonded to H and 3 In", "atoms_like_it_with_itself": 1, "bond_lengths_ang": {"H": [0.97], "In": [2.23, 2.25, 2.32]}, "height_over_the_clean_face's_outermost_heavy_atom_ang": -0.8, "binding_energy_eV": {"r²SCAN": 537.99, "HSE06": 537.98, "PBEsol": 537.98}, "shifts": [{"from": "the substrate's own line", "eV": {"r²SCAN": 2.6, "HSE06": 2.61, "PBEsol": 2.39}, "initial-state_part_in_r²SCAN_eV": 1.56, "final-state_part_in_r²SCAN_eV": 1.04}], "in_r²SCAN": {"bader_charge_without_and_with_the_hole_e": [-1.31, -0.87], "correction_for_the_hole's_images_already_included_eV": 1.71}}], "agreement_of_the_functionals": {"shifts_whose_sign_they_agree_on": 5, "shifts_whose_sign_they_disagree_on": 0, "their_mean_span": "0.12 eV, or 8% of the shifts' mean size"}, "clean_face's_top_atoms'_binding_energies_in_r²SCAN_eV": ["In bonded to 4 O and 2 F, 1.2 Å deep: 450.34", "O bonded to 3 In, 0.6 Å deep: 535.25", "In bonded to 5 O and F, 1.3 Å deep: 450.08", "In bonded to 3 O and 3 F, 1.5 Å deep: 450.74", "In bonded to 5 O, 1.2 Å deep: 449.95", "O bonded to 4 In, 2.2 Å deep: 535.10", "O bonded to 4 In, 1.8 Å deep: 535.58", "In bonded to 5 O, 1.5 Å deep: 450.27"], "structure": {"about": "In Å, with z along the outward normal. The atoms with lines are numbered, and the rest of the species and the slab's nearest atoms follow.", "cell_ang": [[14.324, 0.0, 0.0], [-7.162, 12.405, 0.0], [0.0, 0.0, 21.0]], "atoms": ["O1 0.00 0.00 0.00", "C2 0.26 -1.07 0.59", "In3 -0.76 0.69 -1.96", "O4 -1.22 -3.96 -1.21", "O 0.54 -2.20 0.09", "H 0.28 -1.03 1.69", "H -1.15 -3.97 -0.25", "O -0.80 2.72 -1.35", "O -1.03 -1.40 -2.34", "In 0.63 -2.80 -2.00", "In -0.73 -5.98 -2.02", "O 1.36 1.31 -2.31", "In -2.84 -2.52 -1.83", "O -0.65 0.59 -4.22", "O -2.92 1.27 -2.49", "O 1.13 -4.93 -2.46", "O -2.46 -6.67 -1.07", "O 2.50 -1.94 -2.32", "O -2.58 -3.03 -3.94", "O -4.43 -3.86 -1.22", "F 3.14 -4.18 -0.43", "O -0.98 -5.54 -4.12", "F -3.26 -0.86 -0.43", "In -2.69 3.41 -1.97", "In 1.12 3.49 -1.76", "In 1.21 1.55 -4.58", "In -2.61 1.38 -4.72", "In -1.12 -1.55 -4.59"]}, "run_times": ["the ground state of a slab in VASP, in PBEsol and then r²SCAN and then HSE06, with its answer to a field (131 atoms): 6,098 s on 16 vCPUs (AMD EPYC).", "a core hole of a slab in VASP, in PBEsol and then r²SCAN and then HSE06, 4 runs (131 atoms): 2,424 to 4,369 s each on 16 vCPUs (AMD EPYC, Intel Xeon)."]}